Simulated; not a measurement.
{"series": "A film of a wurtzite-type crystal (0001), 8 cation planes thick, at the polar bulk's lattice, between Pt(111) electrodes, with 2/3 N added for each outermost cation at the top face", "what_changes": "the film", "about": "These values are gathered from the members' own records, and the series may have further members that aren't given here. A pair of members is compared in the methods that have both. The methods disagree on it if two put it in opposite orders, each by more than any stated margin, and it's otherwise too close to tell if one is within that margin. Signs are counted likewise. A percentage is null where the mean size is within the margin. Agreement between methods doesn't show that they're right.", "quantities": [{"quantity": "the electron barrier at the top electrode, with the polarisation pointing towards it, with HSE06's band edges, in eV", "methods_and_checks": ["Each is a shorted, periodic stack at 0 K, relaxed in r²SCAN+rVV10 in VASP from one domain, with interfaces that the learned potential PET-MAD proposed. The other methods are single points on that structure. The electrodes are strained onto the film, by amounts and in cells that can differ between members. An alloy is one ordered arrangement. A stack with an electrode of pure Fe, Co or Ni has collinear spin, and any other has no spin, even if it's magnetic. A barrier is the distance from the Fermi level to the film's band edge, extrapolated to its outermost cations along the straight line of the electrostatic potential at its middle's atoms, whose slope is the field. In a polar (001) fluorite that line is fitted with a tail from each face, which falls to 31% a plane, so its field is the one that the middle would have without the faces' distortions. The values with HSE06's edges are r²SCAN+rVV10's, moved by HSE06's shift of the edge in the film's bulk, so for one bulk their changes are r²SCAN+rVV10's own. These ideal interfaces miss our marks against measured ones, which are rough, oxidised and full of defects. Our 52 barriers with HSE06's edges are a mean of 0.6 eV (28%) off, counting three that we couldn't calculate as wholly wrong, and their changes between electrodes 0.47 eV (94%), with 71% of signs right. In GaN the Fermi level always came out too near the valence band, by up to 1.2 eV. In our own tests, HSE06 in the whole stack differed from its edges alone by a mean of 0.15 eV, and by up to 0.7 (25%). An electrode twice as thick moved two stacks' barriers by up to 0.07 eV (3%), and Quantum ESPRESSO matched VASP's PBEsol barriers to a mean of 0.01 eV (under 1%). Faces of nearly the same energy can have very different barriers, and the search can miss a lower one. Between HfO₂, Hf₀.₅Zr₀.₅O₂ and ZrO₂ on one electrode, beyond the usual shift between those films, 30% of the barriers differed by over 0.25 eV (14% of their mean), and the worst by 2.5 eV, which can reverse the change on switching. So such a difference may come from the face that was found, and not from the film or electrode."], "members": [{"member": "AlN", "note": "Its cell has 25 Å², with an electrode strained by up to 3%. It has doubts on a distorted electrode and the k-mesh.", "HSE06's edges on r²SCAN+rVV10's line-up": 3.37}, {"member": "Al₀.₆₇Sc₀.₃₃N", "note": "Its cell has 28 Å², with an electrode strained by up to 2%. It has doubts on a distorted electrode.", "HSE06's edges on r²SCAN+rVV10's line-up": 2.56}]}, {"quantity": "the electron barrier at the top electrode, with the polarisation pointing towards it, in eV", "methods_and_checks": ["Each is a shorted, periodic stack at 0 K, relaxed in r²SCAN+rVV10 in VASP from one domain, with interfaces that the learned potential PET-MAD proposed. The other methods are single points on that structure. The electrodes are strained onto the film, by amounts and in cells that can differ between members. An alloy is one ordered arrangement. A stack with an electrode of pure Fe, Co or Ni has collinear spin, and any other has no spin, even if it's magnetic. A barrier is the distance from the Fermi level to the film's band edge, extrapolated to its outermost cations along the straight line of the electrostatic potential at its middle's atoms, whose slope is the field. In a polar (001) fluorite that line is fitted with a tail from each face, which falls to 31% a plane, so its field is the one that the middle would have without the faces' distortions. These ideal interfaces miss our marks against measured ones, which are rough, oxidised and full of defects. Our 52 barriers with HSE06's edges are a mean of 0.6 eV (28%) off, counting three that we couldn't calculate as wholly wrong, and their changes between electrodes 0.47 eV (94%), with 71% of signs right. In GaN the Fermi level always came out too near the valence band, by up to 1.2 eV. In our own tests, HSE06 in the whole stack differed from its edges alone by a mean of 0.15 eV, and by up to 0.7 (25%). An electrode twice as thick moved two stacks' barriers by up to 0.07 eV (3%), and Quantum ESPRESSO matched VASP's PBEsol barriers to a mean of 0.01 eV (under 1%). Faces of nearly the same energy can have very different barriers, and the search can miss a lower one. Between HfO₂, Hf₀.₅Zr₀.₅O₂ and ZrO₂ on one electrode, beyond the usual shift between those films, 30% of the barriers differed by over 0.25 eV (14% of their mean), and the worst by 2.5 eV, which can reverse the change on switching. So such a difference may come from the face that was found, and not from the film or electrode."], "members": [{"member": "AlN", "note": "Its cell has 25 Å², with an electrode strained by up to 3%. It has doubts on a distorted electrode and the k-mesh.", "r²SCAN+rVV10": 3.27, "PBEsol": 2.79, "LDA": 2.89, "RPBE": 2.85, "TASK": 4.15}, {"member": "Al₀.₆₇Sc₀.₃₃N", "note": "Its cell has 28 Å², with an electrode strained by up to 2%. It has doubts on a distorted electrode.", "r²SCAN+rVV10": 2.22, "PBEsol": 1.87, "LDA": 1.83, "RPBE": 1.97, "TASK": 2.72}], "agreement": {"margin": 0.05, "all methods": {"on_each_member's_sign": {"agree": 2, "disagree": 0}, "on_each_pair's_order": {"agree": 1, "disagree": 0}}, "PBEsol against r²SCAN+rVV10": {"on_each_member's_sign": {"agree": 2, "disagree": 0}, "on_each_pair's_order": {"agree": 1, "disagree": 0}, "mean_difference": -0.415, "mean_absolute_difference_as_percent_of_the_mean_size": 15.1, "mean_absolute_difference_in_changes_between_members_as_percent_of_their_mean_size": 12.4}, "LDA against r²SCAN+rVV10": {"on_each_member's_sign": {"agree": 2, "disagree": 0}, "on_each_pair's_order": {"agree": 1, "disagree": 0}, "mean_difference": -0.385, "mean_absolute_difference_as_percent_of_the_mean_size": 14.0, "mean_absolute_difference_in_changes_between_members_as_percent_of_their_mean_size": 1.0}, "RPBE against r²SCAN+rVV10": {"on_each_member's_sign": {"agree": 2, "disagree": 0}, "on_each_pair's_order": {"agree": 1, "disagree": 0}, "mean_difference": -0.335, "mean_absolute_difference_as_percent_of_the_mean_size": 12.2, "mean_absolute_difference_in_changes_between_members_as_percent_of_their_mean_size": 16.2}, "TASK against r²SCAN+rVV10": {"on_each_member's_sign": {"agree": 2, "disagree": 0}, "on_each_pair's_order": {"agree": 1, "disagree": 0}, "mean_difference": 0.69, "mean_absolute_difference_as_percent_of_the_mean_size": 25.1, "mean_absolute_difference_in_changes_between_members_as_percent_of_their_mean_size": 36.2}}}, {"quantity": "the electron barrier at the top electrode, with the polarisation pointing away from it, with HSE06's band edges, in eV", "methods_and_checks": ["Each is a shorted, periodic stack at 0 K, relaxed in r²SCAN+rVV10 in VASP from one domain, with interfaces that the learned potential PET-MAD proposed. The other methods are single points on that structure. The electrodes are strained onto the film, by amounts and in cells that can differ between members. An alloy is one ordered arrangement. A stack with an electrode of pure Fe, Co or Ni has collinear spin, and any other has no spin, even if it's magnetic. A barrier is the distance from the Fermi level to the film's band edge, extrapolated to its outermost cations along the straight line of the electrostatic potential at its middle's atoms, whose slope is the field. In a polar (001) fluorite that line is fitted with a tail from each face, which falls to 31% a plane, so its field is the one that the middle would have without the faces' distortions. The values with HSE06's edges are r²SCAN+rVV10's, moved by HSE06's shift of the edge in the film's bulk, so for one bulk their changes are r²SCAN+rVV10's own. These ideal interfaces miss our marks against measured ones, which are rough, oxidised and full of defects. Our 52 barriers with HSE06's edges are a mean of 0.6 eV (28%) off, counting three that we couldn't calculate as wholly wrong, and their changes between electrodes 0.47 eV (94%), with 71% of signs right. In GaN the Fermi level always came out too near the valence band, by up to 1.2 eV. In our own tests, HSE06 in the whole stack differed from its edges alone by a mean of 0.15 eV, and by up to 0.7 (25%). An electrode twice as thick moved two stacks' barriers by up to 0.07 eV (3%), and Quantum ESPRESSO matched VASP's PBEsol barriers to a mean of 0.01 eV (under 1%). Faces of nearly the same energy can have very different barriers, and the search can miss a lower one. Between HfO₂, Hf₀.₅Zr₀.₅O₂ and ZrO₂ on one electrode, beyond the usual shift between those films, 30% of the barriers differed by over 0.25 eV (14% of their mean), and the worst by 2.5 eV, which can reverse the change on switching. So such a difference may come from the face that was found, and not from the film or electrode."], "members": [{"member": "AlN", "note": "Its cell has 25 Å², with an electrode strained by up to 3%. It has doubts on a distorted electrode and the k-mesh.", "HSE06's edges on r²SCAN+rVV10's line-up": 3.84}, {"member": "Al₀.₆₇Sc₀.₃₃N", "note": "Its cell has 28 Å², with an electrode strained by up to 2%. It has doubts on a distorted electrode.", "HSE06's edges on r²SCAN+rVV10's line-up": 2.67}]}, {"quantity": "the electron barrier at the top electrode, with the polarisation pointing away from it, in eV", "methods_and_checks": ["Each is a shorted, periodic stack at 0 K, relaxed in r²SCAN+rVV10 in VASP from one domain, with interfaces that the learned potential PET-MAD proposed. The other methods are single points on that structure. The electrodes are strained onto the film, by amounts and in cells that can differ between members. An alloy is one ordered arrangement. A stack with an electrode of pure Fe, Co or Ni has collinear spin, and any other has no spin, even if it's magnetic. A barrier is the distance from the Fermi level to the film's band edge, extrapolated to its outermost cations along the straight line of the electrostatic potential at its middle's atoms, whose slope is the field. In a polar (001) fluorite that line is fitted with a tail from each face, which falls to 31% a plane, so its field is the one that the middle would have without the faces' distortions. These ideal interfaces miss our marks against measured ones, which are rough, oxidised and full of defects. Our 52 barriers with HSE06's edges are a mean of 0.6 eV (28%) off, counting three that we couldn't calculate as wholly wrong, and their changes between electrodes 0.47 eV (94%), with 71% of signs right. In GaN the Fermi level always came out too near the valence band, by up to 1.2 eV. In our own tests, HSE06 in the whole stack differed from its edges alone by a mean of 0.15 eV, and by up to 0.7 (25%). An electrode twice as thick moved two stacks' barriers by up to 0.07 eV (3%), and Quantum ESPRESSO matched VASP's PBEsol barriers to a mean of 0.01 eV (under 1%). Faces of nearly the same energy can have very different barriers, and the search can miss a lower one. Between HfO₂, Hf₀.₅Zr₀.₅O₂ and ZrO₂ on one electrode, beyond the usual shift between those films, 30% of the barriers differed by over 0.25 eV (14% of their mean), and the worst by 2.5 eV, which can reverse the change on switching. So such a difference may come from the face that was found, and not from the film or electrode."], "members": [{"member": "AlN", "note": "Its cell has 25 Å², with an electrode strained by up to 3%. It has doubts on a distorted electrode and the k-mesh.", "r²SCAN+rVV10": 3.75, "PBEsol": 3.28, "LDA": 3.37, "RPBE": 3.36, "TASK": 4.67}, {"member": "Al₀.₆₇Sc₀.₃₃N", "note": "Its cell has 28 Å², with an electrode strained by up to 2%. It has doubts on a distorted electrode.", "r²SCAN+rVV10": 2.33, "PBEsol": 1.97, "LDA": 1.94, "RPBE": 2.09, "TASK": 2.84}], "agreement": {"margin": 0.05, "all methods": {"on_each_member's_sign": {"agree": 2, "disagree": 0}, "on_each_pair's_order": {"agree": 1, "disagree": 0}}, "PBEsol against r²SCAN+rVV10": {"on_each_member's_sign": {"agree": 2, "disagree": 0}, "on_each_pair's_order": {"agree": 1, "disagree": 0}, "mean_difference": -0.415, "mean_absolute_difference_as_percent_of_the_mean_size": 13.7, "mean_absolute_difference_in_changes_between_members_as_percent_of_their_mean_size": 7.7}, "LDA against r²SCAN+rVV10": {"on_each_member's_sign": {"agree": 2, "disagree": 0}, "on_each_pair's_order": {"agree": 1, "disagree": 0}, "mean_difference": -0.385, "mean_absolute_difference_as_percent_of_the_mean_size": 12.7, "mean_absolute_difference_in_changes_between_members_as_percent_of_their_mean_size": 0.7}, "RPBE against r²SCAN+rVV10": {"on_each_member's_sign": {"agree": 2, "disagree": 0}, "on_each_pair's_order": {"agree": 1, "disagree": 0}, "mean_difference": -0.315, "mean_absolute_difference_as_percent_of_the_mean_size": 10.4, "mean_absolute_difference_in_changes_between_members_as_percent_of_their_mean_size": 10.6}, "TASK against r²SCAN+rVV10": {"on_each_member's_sign": {"agree": 2, "disagree": 0}, "on_each_pair's_order": {"agree": 1, "disagree": 0}, "mean_difference": 0.715, "mean_absolute_difference_as_percent_of_the_mean_size": 23.5, "mean_absolute_difference_in_changes_between_members_as_percent_of_their_mean_size": 28.9}}}, {"quantity": "the upward polarisation in the film's middle, as a share of the bulk's at the same strain, after relaxing from the upward state", "methods_and_checks": ["Each is a shorted, periodic stack at 0 K, relaxed in r²SCAN+rVV10 in VASP from one domain, with interfaces that the learned potential PET-MAD proposed. The other methods are single points on that structure. The electrodes are strained onto the film, by amounts and in cells that can differ between members. An alloy is one ordered arrangement. A stack with an electrode of pure Fe, Co or Ni has collinear spin, and any other has no spin, even if it's magnetic. The barriers' changes on switching also miss our mark. Eight are a mean of 0.7 eV (130%) from measured ones, which is worse than guessing no change. SrRuO₃'s screening length on BaTiO₃ is 2.1 and 3.4 times two measured ones. An electrode twice as thick moved two stacks' changes by 0.05 eV (14 and 10%). Faces of nearly the same energy can have very different barriers, and the search can miss a lower one. Between HfO₂, Hf₀.₅Zr₀.₅O₂ and ZrO₂ on one electrode, beyond the usual shift between those films, 30% of the barriers differed by over 0.25 eV (14% of their mean), and the worst by 2.5 eV, which can reverse the change on switching. So such a difference may come from the face that was found, and not from the film or electrode."], "members": [{"member": "AlN", "note": "Its cell has 25 Å², with an electrode strained by up to 3%. It has doubts on a distorted electrode and the k-mesh.", "r²SCAN+rVV10": 1.0}, {"member": "Al₀.₆₇Sc₀.₃₃N", "note": "Its cell has 28 Å², with an electrode strained by up to 2%. It has doubts on a distorted electrode.", "r²SCAN+rVV10": 1.01}]}, {"quantity": "the downward polarisation in the film's middle, as a share of the bulk's at the same strain, after relaxing from the downward state", "methods_and_checks": ["Each is a shorted, periodic stack at 0 K, relaxed in r²SCAN+rVV10 in VASP from one domain, with interfaces that the learned potential PET-MAD proposed. The other methods are single points on that structure. The electrodes are strained onto the film, by amounts and in cells that can differ between members. An alloy is one ordered arrangement. A stack with an electrode of pure Fe, Co or Ni has collinear spin, and any other has no spin, even if it's magnetic. The barriers' changes on switching also miss our mark. Eight are a mean of 0.7 eV (130%) from measured ones, which is worse than guessing no change. SrRuO₃'s screening length on BaTiO₃ is 2.1 and 3.4 times two measured ones. An electrode twice as thick moved two stacks' changes by 0.05 eV (14 and 10%). Faces of nearly the same energy can have very different barriers, and the search can miss a lower one. Between HfO₂, Hf₀.₅Zr₀.₅O₂ and ZrO₂ on one electrode, beyond the usual shift between those films, 30% of the barriers differed by over 0.25 eV (14% of their mean), and the worst by 2.5 eV, which can reverse the change on switching. So such a difference may come from the face that was found, and not from the film or electrode."], "members": [{"member": "AlN", "note": "Its cell has 25 Å², with an electrode strained by up to 3%. It has doubts on a distorted electrode and the k-mesh.", "r²SCAN+rVV10": 0.99}, {"member": "Al₀.₆₇Sc₀.₃₃N", "note": "Its cell has 28 Å², with an electrode strained by up to 2%. It has doubts on a distorted electrode.", "r²SCAN+rVV10": 0.99}]}, {"quantity": "the top electrode's electron barrier with the polarisation pointing away from it, less that with it pointing towards it, in eV", "methods_and_checks": ["Each is a shorted, periodic stack at 0 K, relaxed in r²SCAN+rVV10 in VASP from one domain, with interfaces that the learned potential PET-MAD proposed. The other methods are single points on that structure. The electrodes are strained onto the film, by amounts and in cells that can differ between members. An alloy is one ordered arrangement. A stack with an electrode of pure Fe, Co or Ni has collinear spin, and any other has no spin, even if it's magnetic. A barrier is the distance from the Fermi level to the film's band edge, extrapolated to its outermost cations along the straight line of the electrostatic potential at its middle's atoms, whose slope is the field. In a polar (001) fluorite that line is fitted with a tail from each face, which falls to 31% a plane, so its field is the one that the middle would have without the faces' distortions. A cubic electrode on a perovskite starts from one registry in both polarities, and otherwise each polarity has its own lowest interfaces. A change in their bonding can outweigh the imperfect screening, and reverse the sign. The barriers' changes on switching also miss our mark. Eight are a mean of 0.7 eV (130%) from measured ones, which is worse than guessing no change. SrRuO₃'s screening length on BaTiO₃ is 2.1 and 3.4 times two measured ones. An electrode twice as thick moved two stacks' changes by 0.05 eV (14 and 10%). Faces of nearly the same energy can have very different barriers, and the search can miss a lower one. Between HfO₂, Hf₀.₅Zr₀.₅O₂ and ZrO₂ on one electrode, beyond the usual shift between those films, 30% of the barriers differed by over 0.25 eV (14% of their mean), and the worst by 2.5 eV, which can reverse the change on switching. So such a difference may come from the face that was found, and not from the film or electrode."], "members": [{"member": "AlN", "note": "Its cell has 25 Å², with an electrode strained by up to 3%. It has doubts on a distorted electrode and the k-mesh.", "r²SCAN+rVV10": 0.48, "PBEsol": 0.49, "LDA": 0.48, "RPBE": 0.52, "TASK": 0.52}, {"member": "Al₀.₆₇Sc₀.₃₃N", "note": "Its cell has 28 Å², with an electrode strained by up to 2%. It has doubts on a distorted electrode."}]}, {"quantity": "the top electrode's effective screening length, in Å", "methods_and_checks": ["Each is a shorted, periodic stack at 0 K, relaxed in r²SCAN+rVV10 in VASP from one domain, with interfaces that the learned potential PET-MAD proposed. The other methods are single points on that structure. The electrodes are strained onto the film, by amounts and in cells that can differ between members. An alloy is one ordered arrangement. A stack with an electrode of pure Fe, Co or Ni has collinear spin, and any other has no spin, even if it's magnetic. A barrier is the distance from the Fermi level to the film's band edge, extrapolated to its outermost cations along the straight line of the electrostatic potential at its middle's atoms, whose slope is the field. In a polar (001) fluorite that line is fitted with a tail from each face, which falls to 31% a plane, so its field is the one that the middle would have without the faces' distortions. The effective screening length is ε₀ times the barrier's change on switching, over the displacement field's. A cubic electrode on a perovskite starts from one registry in both polarities, and otherwise each polarity has its own lowest interfaces. A change in their bonding can outweigh the imperfect screening, and reverse the sign. The barriers' changes on switching also miss our mark. Eight are a mean of 0.7 eV (130%) from measured ones, which is worse than guessing no change. SrRuO₃'s screening length on BaTiO₃ is 2.1 and 3.4 times two measured ones. An electrode twice as thick moved two stacks' changes by 0.05 eV (14 and 10%). Faces of nearly the same energy can have very different barriers, and the search can miss a lower one. Between HfO₂, Hf₀.₅Zr₀.₅O₂ and ZrO₂ on one electrode, beyond the usual shift between those films, 30% of the barriers differed by over 0.25 eV (14% of their mean), and the worst by 2.5 eV, which can reverse the change on switching. So such a difference may come from the face that was found, and not from the film or electrode."], "members": [{"member": "AlN", "note": "Its cell has 25 Å², with an electrode strained by up to 3%. It has doubts on a distorted electrode and the k-mesh.", "r²SCAN+rVV10": 0.016}, {"member": "Al₀.₆₇Sc₀.₃₃N", "note": "Its cell has 28 Å², with an electrode strained by up to 2%. It has doubts on a distorted electrode."}]}, {"quantity": "the built-in voltage, as the top's electron barrier less the bottom's at no displacement field, in V", "methods_and_checks": ["Each is a shorted, periodic stack at 0 K, relaxed in r²SCAN+rVV10 in VASP from one domain, with interfaces that the learned potential PET-MAD proposed. The other methods are single points on that structure. The electrodes are strained onto the film, by amounts and in cells that can differ between members. An alloy is one ordered arrangement. A stack with an electrode of pure Fe, Co or Ni has collinear spin, and any other has no spin, even if it's magnetic. A barrier is the distance from the Fermi level to the film's band edge, extrapolated to its outermost cations along the straight line of the electrostatic potential at its middle's atoms, whose slope is the field. In a polar (001) fluorite that line is fitted with a tail from each face, which falls to 31% a plane, so its field is the one that the middle would have without the faces' distortions. The four built-in voltages that we checked against measurements were a mean of 1.3 V (about 190%) off, and two had the wrong sign. Faces of nearly the same energy can have very different barriers, and the search can miss a lower one. Between HfO₂, Hf₀.₅Zr₀.₅O₂ and ZrO₂ on one electrode, beyond the usual shift between those films, 30% of the barriers differed by over 0.25 eV (14% of their mean), and the worst by 2.5 eV, which can reverse the change on switching. So such a difference may come from the face that was found, and not from the film or electrode."], "members": [{"member": "AlN", "note": "Its cell has 25 Å², with an electrode strained by up to 3%. It has doubts on a distorted electrode and the k-mesh.", "r²SCAN+rVV10": 0.01, "PBEsol": 0.05, "LDA": 0.05, "RPBE": 0.05, "TASK": 0.0}, {"member": "Al₀.₆₇Sc₀.₃₃N", "note": "Its cell has 28 Å², with an electrode strained by up to 2%. It has doubts on a distorted electrode."}]}, {"quantity": "the energy polarised upwards less downwards, in J/m²", "methods_and_checks": ["Each is a shorted, periodic stack at 0 K, relaxed in r²SCAN+rVV10 in VASP from one domain, with interfaces that the learned potential PET-MAD proposed. The other methods are single points on that structure. The electrodes are strained onto the film, by amounts and in cells that can differ between members. An alloy is one ordered arrangement. A stack with an electrode of pure Fe, Co or Ni has collinear spin, and any other has no spin, even if it's magnetic. These energies have no measured values to be checked against. Faces of nearly the same energy can have very different barriers, and the search can miss a lower one. Between HfO₂, Hf₀.₅Zr₀.₅O₂ and ZrO₂ on one electrode, beyond the usual shift between those films, 30% of the barriers differed by over 0.25 eV (14% of their mean), and the worst by 2.5 eV, which can reverse the change on switching. So such a difference may come from the face that was found, and not from the film or electrode."], "members": [{"member": "AlN", "note": "Its cell has 25 Å², with an electrode strained by up to 3%. It has doubts on a distorted electrode and the k-mesh.", "r²SCAN+rVV10": -1.33, "PBEsol": -0.94, "LDA": -1.2}, {"member": "Al₀.₆₇Sc₀.₃₃N", "note": "Its cell has 28 Å², with an electrode strained by up to 2%. It has doubts on a distorted electrode.", "r²SCAN+rVV10": -0.72, "PBEsol": -0.64, "LDA": -0.67, "RPBE": -0.45}]}, {"quantity": "the energy of the change, with the film polarised upwards, in eV for each atom or OH added, removed or replaced, against the gases' molecules", "methods_and_checks": ["Each is a shorted, periodic stack at 0 K, relaxed in r²SCAN+rVV10 in VASP from one domain, with interfaces that the learned potential PET-MAD proposed. The other methods are single points on that structure. The electrodes are strained onto the film, by amounts and in cells that can differ between members. An alloy is one ordered arrangement. A stack with an electrode of pure Fe, Co or Ni has collinear spin, and any other has no spin, even if it's magnetic. These energies have no measured values to be checked against. Faces of nearly the same energy can have very different barriers, and the search can miss a lower one. Between HfO₂, Hf₀.₅Zr₀.₅O₂ and ZrO₂ on one electrode, beyond the usual shift between those films, 30% of the barriers differed by over 0.25 eV (14% of their mean), and the worst by 2.5 eV, which can reverse the change on switching. So such a difference may come from the face that was found, and not from the film or electrode."], "members": [{"member": "AlN", "note": "Its cell has 25 Å², with an electrode strained by up to 3%. It has doubts on a distorted electrode and the k-mesh.", "r²SCAN+rVV10": 0.86, "PBEsol": 0.96, "LDA": 0.63, "RPBE": 1.35}, {"member": "Al₀.₆₇Sc₀.₃₃N", "note": "Its cell has 28 Å², with an electrode strained by up to 2%. It has doubts on a distorted electrode.", "r²SCAN+rVV10": 0.53, "PBEsol": 0.5, "LDA": 0.15, "RPBE": 1.15}], "agreement": {"margin": 0.05, "all methods": {"on_each_member's_sign": {"agree": 2, "disagree": 0}, "on_each_pair's_order": {"agree": 1, "disagree": 0}}, "PBEsol against r²SCAN+rVV10": {"on_each_member's_sign": {"agree": 2, "disagree": 0}, "on_each_pair's_order": {"agree": 1, "disagree": 0}, "mean_difference": 0.035, "mean_absolute_difference_as_percent_of_the_mean_size": 9.4, "mean_absolute_difference_in_changes_between_members_as_percent_of_their_mean_size": 39.4}, "LDA against r²SCAN+rVV10": {"on_each_member's_sign": {"agree": 2, "disagree": 0}, "on_each_pair's_order": {"agree": 1, "disagree": 0}, "mean_difference": -0.305, "mean_absolute_difference_as_percent_of_the_mean_size": 43.9, "mean_absolute_difference_in_changes_between_members_as_percent_of_their_mean_size": 45.5}, "RPBE against r²SCAN+rVV10": {"on_each_member's_sign": {"agree": 2, "disagree": 0}, "on_each_pair's_order": {"agree": 1, "disagree": 0}, "mean_difference": 0.555, "mean_absolute_difference_as_percent_of_the_mean_size": 79.9, "mean_absolute_difference_in_changes_between_members_as_percent_of_their_mean_size": 39.4}}}, {"quantity": "the energy of the change, with the film polarised downwards, in eV for each atom or OH added, removed or replaced, against the gases' molecules", "methods_and_checks": ["Each is a shorted, periodic stack at 0 K, relaxed in r²SCAN+rVV10 in VASP from one domain, with interfaces that the learned potential PET-MAD proposed. The other methods are single points on that structure. The electrodes are strained onto the film, by amounts and in cells that can differ between members. An alloy is one ordered arrangement. A stack with an electrode of pure Fe, Co or Ni has collinear spin, and any other has no spin, even if it's magnetic. These energies have no measured values to be checked against. Faces of nearly the same energy can have very different barriers, and the search can miss a lower one. Between HfO₂, Hf₀.₅Zr₀.₅O₂ and ZrO₂ on one electrode, beyond the usual shift between those films, 30% of the barriers differed by over 0.25 eV (14% of their mean), and the worst by 2.5 eV, which can reverse the change on switching. So such a difference may come from the face that was found, and not from the film or electrode."], "members": [{"member": "AlN", "note": "Its cell has 25 Å², with an electrode strained by up to 3%. It has doubts on a distorted electrode and the k-mesh.", "r²SCAN+rVV10": 1.9, "PBEsol": 1.69, "LDA": 1.57, "RPBE": 1.57}, {"member": "Al₀.₆₇Sc₀.₃₃N", "note": "Its cell has 28 Å², with an electrode strained by up to 2%. It has doubts on a distorted electrode.", "r²SCAN+rVV10": 1.16, "PBEsol": 1.05, "LDA": 0.73, "RPBE": 1.55}], "agreement": {"margin": 0.05, "all methods": {"on_each_member's_sign": {"agree": 2, "disagree": 0}, "on_each_pair's_order": {"agree": 0, "disagree": 0, "too_close_to_tell": 1}}, "PBEsol against r²SCAN+rVV10": {"on_each_member's_sign": {"agree": 2, "disagree": 0}, "on_each_pair's_order": {"agree": 1, "disagree": 0}, "mean_difference": -0.16, "mean_absolute_difference_as_percent_of_the_mean_size": 10.5, "mean_absolute_difference_in_changes_between_members_as_percent_of_their_mean_size": 13.5}, "LDA against r²SCAN+rVV10": {"on_each_member's_sign": {"agree": 2, "disagree": 0}, "on_each_pair's_order": {"agree": 1, "disagree": 0}, "mean_difference": -0.38, "mean_absolute_difference_as_percent_of_the_mean_size": 24.8, "mean_absolute_difference_in_changes_between_members_as_percent_of_their_mean_size": 13.5}, "RPBE against r²SCAN+rVV10": {"on_each_member's_sign": {"agree": 2, "disagree": 0}, "on_each_pair's_order": {"agree": 0, "disagree": 0, "too_close_to_tell": 1}, "mean_difference": 0.03, "mean_absolute_difference_as_percent_of_the_mean_size": 23.5, "mean_absolute_difference_in_changes_between_members_as_percent_of_their_mean_size": 97.3}}}]}